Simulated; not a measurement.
{"step": "Al(CH3CH(CH2)CH3)I2* → Al(CH3CH(CH2)CH3)I* + I*", "abbreviations": {"CH3CH(CH2)CH3": "isobutyl, C4H9"}, "face": "Al₃Ti(110)", "about": "Part of a network of reactions for the thermal atomic layer deposition of Al3Ti on itself. The slab was cut from the crystal at rev-vdW-DF2's lattice (a = 3.833, c = 8.610 Å), and is 8.1 Å thick, with its lowest 57% of atoms held and Al outermost. In rev-vdW-DF2 it had the lowest surface energy of 23 endings of 9 low-index faces that aren't polar, each in its smallest cell, at chemical potentials midway between those of the film's equilibria with its two neighbouring solids. In rev-vdW-DF2's tests of this slab with Cl, CO and an adatom, a finer k-mesh than the energies' moved an energy of adsorption by up to 0.03 eV (1.9%), a wider cell (where the site was the same) by 0.007 eV (0.5%), and more held layers by 0.07 eV (4.5%), where the percentages are of those energies' mean size.", "method": "Plane-wave PAW DFT in our DFT code. rev-vdW-DF2 made the structures and vibrations, from starts that learned potentials proposed, and r²SCAN+rVV10, optB88-vdW and RPBE are single points on those structures. optB88-vdW is close kin to rev-vdW-DF2, so their agreement shows little, and RPBE has no dispersion, so it binds large fragments too weakly. A star marks what is adsorbed. Each fragment is alone in its cell on a clean face, where a film that grows is crowded and rough. Energies are electronic, with no zero-point energy unless they say so. The slab is Al66Ti18, with its lowest 48 atoms held, in a cell of 1.40 nm² by 27.5 Å, with a dipole correction. Its k-mesh is 2×2 shifted for structures and 3×3 shifted for energies, which are extrapolated from a Gaussian smearing of 0.2 eV. Each energy had a search for lower electronic states. rev-vdW-DF2's also tested for a magnet, and the other methods have spin only where it found one. Wavenumbers are with the slab held still, so by the reduced mass the stretch of a bond to one of its atoms is too low, by up to about half where that atom is much the lighter. Reactants and products are each at their lowest found, and apart, from runs that aren't among those timed here. Free molecules and solids were relaxed in rev-vdW-DF2 too, in cells and meshes of their own, and each method has one cutoff for them and the slab. Atoms count as bonded within 1.22 times the sum of their covalent radii plus 0.1 Å, and hollows of different stacking aren't told apart.", "search": "The learned potential PET-MAD began 18 scans and 40 guesses with the bonds half made, and refined the lowest, which it also tried at 24 other places. Another learned potential climbed from 32 copies of the lowest tops. DFT tried 3 of the lowest paths, and a lower one may exist. Moves between sites and conformers are taken to be faster than the step. One calculator jumped between all these structures, which is the likely cause of any warning on its trajectory's energy.", "known_errors": ["Against 15 barriers of small molecules on Ru, Rh, Ir and NiAl, derived from measurements (three are those of functionals that match molecular beams, one of them RPBE), the mean absolute error was 0.41 eV (46% of the mean size) in rev-vdW-DF2, 0.50 (55%) in r²SCAN+rVV10, 0.35 (39%) in optB88-vdW and 0.16 (18%) in RPBE. On average rev-vdW-DF2 put the 7 from the gas 0.56 eV (77%) too low, the 5 splittings on the surface 0.29 eV (31%) too low and the 3 recombinations 0.28 eV (22%) too high. In rev-vdW-DF2, 29 differences between them of over 0.2 eV (0.87 on average) were 58% off, and 86% had the right sign. So rev-vdW-DF2 missed our pass mark (0.2 eV and 25%, with differences under 50% off and 85% right in sign). RPBE met it. Trends between faces are barely tested. No measured case had a halogen, a precursor or a large ligand, or was on Mo or a silicide.", "In all 26 whole reactions that were checked against tabulated enthalpies (of metal halides, carbonyls and RuO₄), all four methods put the way from the gaseous precursor to the film too far uphill, by a mean 1.6 to 1.9 eV a molecule (47% to 57% of the mean size). Their spread doesn't show this error, and how it's shared among the steps is unknown.", "A random 162 steps were searched again on PET-MAD alone, about three times as hard and from another seed. In rev-vdW-DF2 its top was over 0.1 eV lower (about 14% of a typical barrier) in 24, and that much higher in 11. Only 10 of the lower ones were converged saddles that lead to the products, and those were at most 0.5 eV lower.", "As a test of the program alone, VASP made r²SCAN+rVV10 single points on the same structures for 1099 steps of smaller fragments without spin. Its barriers differed from our DFT code's by a mean 0.004 eV (0.6% of their mean size), and by at most 0.03."], "outcome": "The top is a saddle that was converged on DFT's forces, with a negative curvature along its mode. DFT relaxations from its two sides gave the structures before and after it. Those could stop at 0.05 eV/Å, so either may be a shelf and no true minimum.", "top_above_the_reactants_eV": {"rev-vdW-DF2": 0.05, "r²SCAN+rVV10": 0.06, "optB88-vdW": 0.06, "RPBE": 0.01, "range": "0.05 eV, of values near zero (0.01 eV without RPBE)"}, "top_above_the_free_molecule_eV": {"rev-vdW-DF2": -2.1, "r²SCAN+rVV10": -2.15, "optB88-vdW": -2.1, "RPBE": -0.82, "range": "1.33 eV, 74% of their mean size (0.05 eV without RPBE)", "signs": "agree"}, "reaction_energy_eV": {"rev-vdW-DF2": 0.03, "r²SCAN+rVV10": 0.0, "optB88-vdW": 0.05, "RPBE": -0.17, "range": "0.22 eV, of values near zero (0.05 eV without RPBE)", "signs": "differ, but only by RPBE's"}, "rates": {"about": "By transition-state theory, at kT/h over the highest in free energy of the top and the two sides, with no tunnelling, diffusion or count of equivalent paths. Where two fragments meet, a constant is per site, and is to be multiplied by both coverages. The adsorbate's atoms vibrate harmonically on a rigid slab, with imaginary modes and those under 50 cm⁻¹ raised to that, which understates the entropy of what is loosely bound.", "°C": [200, 300, 400], "forward": {"rev-vdW-DF2_zero_point_change_to_the_top_eV": 0.0, "rev-vdW-DF2_prefactor_over_the_top_at_300_°C_per_s": "2.1e+12", "log10_rate_constant_per_s": {"rev-vdW-DF2": [11.8, 11.9, 12.0], "r²SCAN+rVV10": [11.8, 11.9, 12.0], "optB88-vdW": [11.7, 11.8, 11.9], "RPBE": [12.2, 12.2, 12.3], "range": [0.5, 0.4, 0.4], "range_without_RPBE": [0.1, 0.1, 0.1]}}, "backward": {"rev-vdW-DF2_zero_point_change_to_the_top_eV": 0.0, "rev-vdW-DF2_prefactor_over_the_top_at_300_°C_per_s": "1.2e+12", "log10_rate_constant_per_s": {"rev-vdW-DF2": [11.8, 11.8, 11.9], "r²SCAN+rVV10": [11.5, 11.6, 11.7], "optB88-vdW": [11.9, 11.9, 11.9], "RPBE": [10.1, 10.5, 10.7], "range": [1.8, 1.4, 1.2], "range_without_RPBE": [0.4, 0.3, 0.2]}}, "from_the_gas": {"about": "Of an ideal gas that is trapped at every collision, and then either leaves or takes this step, on 15 sites a nm².", "collisions_per_site_and_s_at_10_Pa": [4400.0, 4000.0, 3700.0], "log10_chance_per_collision": {"rev-vdW-DF2": [0.0, 0.0, 0.0], "r²SCAN+rVV10": [0.0, 0.0, 0.0], "optB88-vdW": [0.0, 0.0, 0.0], "RPBE": [0.0, 0.0, -0.3], "range": [0.0, 0.0, 0.3], "range_without_RPBE": [0.0, 0.0, 0.0]}}}, "in_rev-vdW-DF2": {"apart": {"Al(CH3CH(CH2)CH3)I2*": "Al to 4 Al and 1 Ti; I to 1 Al (×2)", "Al(CH3CH(CH2)CH3)I*": "Al to 4 Al and 1 Ti; I to 1 Al", "I*": "I to 2 Al"}, "along_the_path": {"before": {"eV_against_the_top_on_the_structures_mesh": -0.04, "parting_Al1–I15_Å": 2.9, "bonded": "Al to 4 Al and 1 Ti; I to 1 Al (×2)"}, "top": {"eV_against_the_top_on_the_structures_mesh": 0.0, "parting_Al1–I15_Å": 3.26, "bonded": "Al to 4 Al and 1 Ti; I to 2 Al; I to 1 Al"}, "after": {"eV_against_the_top_on_the_structures_mesh": -0.04, "parting_Al1–I15_Å": 3.81, "bonded": "Al to 4 Al and 1 Ti; I to 2 Al; I to 1 Al"}}, "at_the_top": {"bonds_to_the_slab_Å": {"Al1–Ti(s)": [2.69], "Al1–Al(s)": [2.89, 2.93, 2.98, 3.05], "I15–Al(s)": [2.72, 3.24], "I16–Al(s)": [2.71]}, "own_bonds_Å": {"Al1–C2": 1.99, "C2–C5": 1.54, "C5–C7": 1.53, "C5–C11": 1.53, "Al1–I16": 3.06}, "bader_charge_e": -1.14, "bader_charges_e": {"Al1": 0.92, "C2": -0.67, "C5": 0.07, "C7": 0.03, "C11": 0.01, "I15": -0.66, "I16": -0.67}, "work_function_eV": {"clean": 4.3, "with_it": 4.51}, "d_band_centre_of_the_bonded_atoms_when_clean_eV": 1.23, "largest_move_of_a_slab_atom_Å": 0.08, "wavenumbers_cm-1": "21i 12 21 43 45 60 80 87 99 104 107 161 165 209 242 274 340 373 418 601 636 803 889 930 937 994 1043 1135 1151 1174 1293 1299 1346 1363 1380 1416 1433 1443 1447 2808 2889 2900 2923 2948 2961 2987 2992 2995", "structure_Å": "Al1 0.00 0.00 1.44; C2 1.09 0.09 3.11; H3 0.45 -0.11 3.99; H4 1.35 1.17 3.18; C5 2.36 -0.76 3.16; H6 2.86 -0.73 2.16; C7 3.38 -0.21 4.17; H8 4.30 -0.82 4.18; H9 2.95 -0.21 5.19; H10 3.66 0.82 3.92; C11 2.03 -2.22 3.47; H12 1.32 -2.65 2.75; H13 1.57 -2.31 4.47; H14 2.93 -2.86 3.46; I15 -2.15 -2.15 2.63; I16 -1.93 2.03 2.69; Ti(s) 0.07 -0.04 -1.24; Al(s) 1.45 2.14 -0.04; Al(s) -1.30 -2.22 0.05; Al(s) -1.32 2.16 0.05; Al(s) 1.45 -2.22 -0.06; Al(s) -4.03 -2.18 -0.01"}}, "notes": ["No barrier was sought between the gas and its adsorbed state."], "run_times": ["a search for a fragment's poses with the learned potential PET-MAD (100 atoms): 805 s on 16 vCPUs (AMD EPYC).", "a search for a step's saddles with the learned potential PET-MAD (100 atoms): 563 s on 16 vCPUs (AMD EPYC).", "rev-vdW-DF2 search for a saddle and its ends in our DFT code, with the learned potential PET-MAD choosing the steps (100 atoms): 2,611 s on 16 vCPUs (Intel Xeon).", "rev-vdW-DF2 relaxation of a slab in our DFT code (84 atoms): 22 s on 16 vCPUs (AMD EPYC).", "rev-vdW-DF2 single point on a slab in our DFT code, with a search for lower electronic states, 3 runs (84 to 100 atoms): 15 to 249 s each on 16 vCPUs (AMD EPYC).", "r²SCAN+rVV10 single point on a slab in our DFT code, with a search for lower electronic states, 2 runs (84 to 100 atoms): 85 to 423 s each on 16 vCPUs (AMD EPYC, Intel Xeon).", "optB88-vdW single point on a slab in our DFT code, with a search for lower electronic states, 2 runs (84 to 100 atoms): 29 to 133 s each on 16 vCPUs (AMD EPYC, Intel Xeon).", "RPBE single point on a slab in our DFT code, with a search for lower electronic states, 2 runs (84 to 100 atoms): 21 to 48 s each on 16 vCPUs (AMD EPYC).", "searches for saddles and their ends with a learned potential, and not DFT (100 atoms): 24 s on one shared H100.", "rev-vdW-DF2 force constants of an adsorbate by finite differences in our DFT code, 3 runs (100 atoms): 590 to 1,348 s each on 16 vCPUs (AMD EPYC, Intel Xeon)."]}